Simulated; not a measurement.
{"formula": "WSb2O6", "space_group": "P2_1", "property": "spin–orbit splittings at the band edges", "method": {"name": "r²SCAN with spin–orbit coupling", "program": "dft", "known_error": "In our tests on 11 semiconductors with no atom heavier than tellurium, r²SCAN's split-off energies were typically 5% under the measured ones (in Carrier and Wei, arXiv:cond-mat/0403409), while its gaps are usually too narrow, and its spin splittings have had only one test against measurement (Sakano et al., arXiv:1205.3005)."}, "notes": ["The bands, and so the gap, were made self-consistent with spin–orbit coupling, with no atom moved.", "Coordinates of k are in the reciprocal axes of the conventional cell.", "The remaining notes are on the crystal's structure and ground state.", "The gap in r²SCAN is typically 20 to 30% too narrow, by our tests."], "values": {"r²SCAN_gap_without_the_coupling_eV": 2.05, "r²SCAN_gap_with_the_coupling_eV": 1.97, "valence_top_at": "Γ", "conduction_bottom_at": "near k = (0.13, 0, −0.17)", "valence_spin_splitting_meV": 0, "valence_spin_splitting_coefficient_α_eV_Å": 0.1, "conduction_spin_splitting_meV": 190, "conduction_spin_splitting_coefficient_α_eV_Å": 0.8}, "measured": ["Measured on Sb2WO6 (P-1): band gap 2.42 eV (nanostructure, UV-vis absorption edge of a suspension).", "Measured on Sb2WO6 (P-1): band gap 2.38 eV (nanostructure, UV-vis absorption edge of a suspension)."], "structure": {"cell": {"a": 5.578, "b": 4.989, "c": 9.289, "beta": 96.79}, "sites": [["W", "2a", 0.2432, 0, 0.4904], ["Sb", "2a", 0.1155, 0.5091, 0.1679], ["Sb", "2a", 0.3862, 0.4025, 0.8311], ["O", "2a", 0.0331, 0.6838, 0.5588], ["O", "2a", 0.1108, 0.2736, 0.9338], ["O", "2a", 0.2337, 0.8064, 0.3153], ["O", "2a", 0.2699, 0.096, 0.6877], ["O", "2a", 0.3861, 0.6452, 0.0618], ["O", "2a", 0.463, 0.2372, 0.443]], "relaxed_in": "r²SCAN", "starting_structure": "a calculated one from the Materials Project"}, "ground_state": {"method": "r²SCAN", "program": "dft", "energy_above_hull_meV_per_atom": 0, "magnetic_order": "none"}, "notes_on_the_results": {"notes": ["Without the coupling, neither edge is a threefold level that lies clear of the other bands, so no split-off energy is given.", "Spins at the valence edge: the band's two branches lie within 1 meV of each other. Near Γ they part by 2αk, with a linear coefficient α of 0.10 eV Å along [1 0 −1] and next to nothing across it. The spins keep mostly to one axis, roughly along [1 0 0]. Their component along it makes up 94% of their squared length, with each direction of k weighted by its splitting squared. Rashba's pattern makes up 22% of the spins' squared length, with the same weights.", "Spins at the conduction edge: the band's two branches lie 187 meV apart. The edge lies 0.171 Å⁻¹ from Γ, where time reversal makes them meet, and 86 meV lower than the band there. Near Γ they part by 2αk, with a linear coefficient α of 0.80 eV Å along [1 0 0] and next to nothing across it. The spins keep mostly to one axis, roughly along [1 0 3]. Their component along it makes up 100% of their squared length, with each direction of k weighted by its splitting squared. Rashba's pattern makes up 44% of the spins' squared length, with the same weights."]}, "run_times": {"this_property": ["r²SCAN+SOC single point with band energies (18 atoms, 36 k-points, with a search for the band edges over many further k-points): 63 s on 16 vCPUs (AMD EPYC)."]}}